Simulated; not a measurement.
{"formula": "NaHBrCl", "space_group": "Cm", "property": "relaxed structure and formation energy", "method": {"name": "r²SCAN+rVV10", "program": "dft"}, "notes": ["A learned potential took the relaxation's first steps, and DFT finished it. No distortion of lower symmetry was looked for, except any that an order of spins or orbitals brings, so the crystal may be unstable against one.", "The hull is built from a list of measured and predicted phases of these elements, in the same method. Most of those were relaxed by a learned potential and then loosely by DFT, which in a few left the potential's cell as it was.", "The formation energy leaves out zero-point energy, which matters with so much hydrogen.", "The formation energy is relative to bcc Na, H₂ molecules, solid Br₂ and Cl₂ molecules.", "Our list of phases has no other structure of this formula, so none was compared.", "The gap of a halide in r²SCAN+rVV10 is typically 25 to 35% too narrow, by our tests."], "caution": "Some of these results are doubtful; see the notes after them.", "structure": {"cell": {"a": 6.99, "b": 4.489, "c": 6.889, "beta": 122.17}, "sites": [["Na", "2a", 0, 0, 0], ["H", "2a", 0.5032, 0, 0.4706], ["Br", "2a", 0.5125, 0, 0.7439], ["Cl", "2a", 0.4807, 0, 0.2511]], "relaxed_in": "r²SCAN+rVV10", "before_relaxation": {"source": "a calculated one from the Alexandria database", "space_group": "Cm", "cell": {"a": 7.633, "b": 4.518, "c": 6.8, "beta": 114.18}, "sites": [["Na", "2a", 0, 0, 0], ["H", "2a", 0.4908, 0, 0.4733], ["Br", "2a", 0.5807, 0, 0.7757], ["Cl", "2a", 0.4219, 0, 0.2432]]}}, "values": {"formation_energy_eV_per_atom": -1.175, "energy_above_hull_meV_per_atom": 41, "cohesive_energy_eV_per_atom": 2.74, "band_gap_eV": 5.24, "gap_is_direct": true, "least_direct_gap_eV": 5.24, "density_g_per_cm3": 2.53, "volume_Å3_per_atom": 22.88, "magnetic_order": "none", "dimensions_of_bonding": 3, "is_polar": true, "nearest_neighbours_Å": {"H–Cl": 1.43, "H–Br": 1.85, "Na–Cl": 2.85}, "neighbours": {"Na": "3 Cl (1 at 2.85 and 2 at 2.88 Å) and 3 Br at 2.89 Å [NaCl₃Br₃ octahedron, angles 78 to 102°]", "H": "1 Cl at 1.43 Å and 1 Br at 1.85 Å", "Br": "1 H at 1.85 Å and 3 Na at 2.89 Å", "Cl": "1 H at 1.43 Å and 3 Na (1 at 2.85 and 2 at 2.88 Å)"}, "lowest_mixture_of_other_formulas": [{"formula": "NaBr", "space_group": "Fm-3m", "share_of_atoms": 0.5, "formation_energy_eV_per_atom": -1.8, "structure_is_from": "the Materials Project"}, {"formula": "HCl", "space_group": "Cmc2_1", "share_of_atoms": 0.5, "formation_energy_eV_per_atom": -0.632, "structure_is_from": "the Materials Project"}], "energy_above_that_mixture_meV_per_atom": 41}, "notes_on_the_results": {"notes": ["The crystal's relaxation moved far from the starting structure.", "Through its 3 Br and 3 Cl, Na shares edges with 6 Na.", "No moments survive from a start with parallel spins.", "The band gap is direct, at Γ."], "on_the_method": {"known_error": "On compounds with a large volume per atom in our tests, it missed measured formation enthalpies by 0.06 eV per atom and volumes by 1.7% on average. Its competing phases and elements may have used any of our builds. Put on one zero, their energies agreed within 0.13 meV per atom in nine of ten, but about one magnetic run in fifty ended in another state."}}, "run_times": {"relaxation_and_ground_state": ["The learned potential PET-MAD, first guess at the structure, which DFT may not use (4 atoms): 15 s on 4 vCPUs (AMD EPYC).", "r²SCAN+rVV10 single point, 2 runs (4 atoms): 11 s (96 k-points, spin-polarised) and 16 s (486 k-points) on 4 vCPUs (Intel Xeon).", "r²SCAN+rVV10 relaxation, 2 runs (4 atoms): 8 s (100 k-points, 2 steps) and 19 s (96 k-points, 11 steps) on 4 vCPUs (Intel Xeon).", "r²SCAN+rVV10 single point with band energies, 2 runs (4 atoms, 100 k-points): 9 s (bands at 5 k-points) and 17 s (bands at 179 k-points) on 4 vCPUs (Intel Xeon).", "Together these used 6.3 vCPU-minutes."]}}